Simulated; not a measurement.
{"title": "Diffusion of Be through Au, by vacancies", "series": ["Be in elemental metals, on the host's site", "Guests in Au, on the host's site"], "method": "Plane-wave PAW DFT in our DFT code, in a neutral periodic cell of the ideal crystal, of fixed size, at 0 K, with no zero-point energy or spin–orbit coupling. The learned potential PET-MAD-S 1.6 proposed starting structures, and gives none of the values. r²SCAN relaxed them with quicker settings: a 2×2×2 k-mesh, a smearing of 0.2 eV, coarser grids, larger cores for a host's late metals, and plane waves that fade out around 390 eV. r²SCAN's energies are single points at those structures, on a 6×6×6 mesh (interpolated from a coarser one) with that cutoff at 450 eV and a search for lower electronic and magnetic states, and are extrapolated from a smearing of 0.1 eV to none. PBEsol, RPBE and optB86b-vdW gave single points on the coarse mesh, with spin only where r²SCAN has moments and with those structures stretched to each one's own lattice, and take r²SCAN's correction for the mesh.", "search": "The potential found 8 forms and tried 68 paths between them. r²SCAN then made 18 relaxations, screened the saddles that could matter by single points, and made 28 climbing-image elastic bands, from bent starts. No saddle's vibrations were calculated. The search allows one vacancy, within 5.3 Å of the guest, and at most one host atom on a wrong site, so it leaves out clusters of vacancies. This is diffusion through the perfect lattice, while in a real film grain boundaries are often much faster.", "definitions": "The migration barrier is the highest saddle of the lowest path found on which the guest can travel without end, over the defect's lowest form. The pair has to travel as a whole, so the vacancy must also get round the guest, or leave it and come back. A binding energy is positive where the two attract. The activation energies are the highest saddle over the lone guest on its site, with and without the cost of making the vacancy, and hold at low temperature while few guests are paired. But where a vacancy costs less than the binding energy, most guests on these sites are paired in equilibrium, so the one with equilibrium vacancies counts from the pair, and equals the migration barrier. Clusters aren't allowed for. A guest that prefers another sort of site has to pay that difference too. A removed host atom joins the host. A relaxation volume is by how much the defect would swell a free crystal, and directions are on the conventional cell's three axes.", "known_errors": "Against measurements, the main method's activation energies were 7% off on average (0.23 eV, and at worst 32% too low, for Pt in Pt) for self-diffusion in 9 metals, and 6% off on average (0.22 eV, and at worst 17% too high, for Al in Zr) for 14 solutes in Ni, W, Ti and Zr. Differences between guests in one host were off by 0.28 eV, which is 74% of their mean size, and 10 of the 11 over 0.3 eV had the right sign. That misses our mark for the differences. The barrier wasn't checked apart from the other terms. In tests, a final mesh 1.6 times as dense moved 9 barriers by 0.01 eV on average (0.4% of their size, and 0.03 eV at most), and 21 vacancies' formation energies by 0.03 eV on average (1.4% of their size, and 0.13 eV at most). Cells of twice the size moved 14 barriers by 0.09 eV on average (3.0% of their size, and 0.39 eV at most), and 12 vacancies' formation energies by 0.07 eV on average (2.3% of their size, and 0.29 eV at most). VASP in our DFT code's place moved 7 barriers by 0.01 eV on average (0.3% of their size, and 0.02 eV at most), and 4 vacancies' formation energies by 0.01 eV on average (0.3% of their size, and 0.02 eV at most). The search can miss a lower path or form. Of 53 routes that a test searched again, twice as hard and with other potentials, 4 ended with a saddle or a resting form over 0.1 eV lower, and 2 with one that much higher, by up to 23% of the barrier. Binding energies are less sure in proportion. The denser mesh moved 7 of them by 0.03 eV on average (9% of their size, and 0.06 eV at most), and the larger cells moved 10 by 0.04 eV (10%, and 0.14 eV at most).", "host": {"name": "Au", "structure": "face-centred cubic", "space_group": "Fm-3m (225)", "r²SCAN lattice constants, Å": [4.125, 4.125, 4.125], "r²SCAN bulk modulus, GPa": 154, "supercell": "108 sites, at least 12.37 Å from their images"}, "values": {"migration barrier, eV": {"r²SCAN": 0.18, "PBEsol": 0.2, "RPBE": 0.14, "optB86b-vdW": 0.14}, "vacancy's formation energy, eV": {"r²SCAN": 0.43, "PBEsol": 0.66, "RPBE": 0.29, "optB86b-vdW": 0.61}, "activation energy with equilibrium vacancies, eV": {"r²SCAN": 0.45, "PBEsol": 0.76, "RPBE": 0.31, "optB86b-vdW": 0.63}, "binding energy of the lowest pair, eV": {"r²SCAN": 0.16, "PBEsol": 0.1, "RPBE": 0.11, "optB86b-vdW": 0.12}, "activation energy at a fixed concentration of vacancies, eV": {"r²SCAN": 0.02, "PBEsol": 0.1, "RPBE": 0.03, "optB86b-vdW": 0.02}, "the path's highest hop that moves the guest": {"in which": "an atom of Au moves 2.58 Å and the guest moves 1.46 Å", "its top over the lowest pair, eV": {"r²SCAN": 0.18, "PBEsol": 0.2, "RPBE": 0.14, "optB86b-vdW": 0.14}}, "directions": "That barrier is for travel in all three dimensions.", "agreement": "r²SCAN, PBEsol, RPBE and optB86b-vdW put the migration barrier from 0.14 to 0.20 eV, a spread of 33% of r²SCAN's value."}, "rates": {"about": "Each is log₁₀ of a rate in s⁻¹, as ν exp(−E/kT) with that functional's energy. ν is 0.66 THz, the frequency in a sine-shaped well of the limiting hop's r²SCAN height, length and mass. That leaves out the entropy and the number of equivalent hops, which can add two or more decades, and an error of 0.1 eV is 0.75 decades at 400 °C. Where the barrier is under a few kT, this law doesn't hold.", "one pair's passages over the highest saddle": {"100 °C": {"r²SCAN": 9.4, "PBEsol": 9.1, "RPBE": 10.0, "optB86b-vdW": 9.9}, "400 °C": {"r²SCAN": 10.5, "PBEsol": 10.3, "RPBE": 10.8, "optB86b-vdW": 10.8}, "800 °C": {"r²SCAN": 11.0, "PBEsol": 10.9, "RPBE": 11.2, "optB86b-vdW": 11.2}}, "one guest atom's, with equilibrium vacancies": {"100 °C": {"r²SCAN": 5.8, "PBEsol": 1.6, "RPBE": 7.6, "optB86b-vdW": 3.3}, "400 °C": {"r²SCAN": 8.5, "PBEsol": 6.1, "RPBE": 9.5, "optB86b-vdW": 7.1}, "800 °C": {"r²SCAN": 9.7, "PBEsol": 8.3, "RPBE": 10.3, "optB86b-vdW": 8.9}}}, "the lowest form, in r²SCAN": {"form": "The guest lies off the sites, 1.45 Å from the nearest. Empty sites: Au (1.5 Å from the guest), Au (1.5 Å from the guest).", "guest's nearest atoms' distances, Å": {"Au": [2.34, 2.34, 2.34, 2.34]}, "guest's Bader charge, e": 1.62, "guest's Bader volume, Å³": 2.9, "guest's moment, μB": 0.0, "relaxation volume, Å³": -10.7, "atoms around the guest (x y z from it, Å)": "Au 0.97 -0.98 1.88; Au 0.97 -0.98 -1.88; Au -0.99 0.98 1.88; Au -0.99 0.98 -1.88; Au 3.08 -0.99 0.00; Au 0.98 -3.09 0.00; Au -0.99 3.09 0.00; Au -3.10 0.99 0.00"}, "the highest saddle, in r²SCAN": {"on a hop in which": "an atom of Au moves 2.58 Å and the guest moves 1.46 Å", "guest's nearest atoms' distances, Å": {"Au": [2.35, 2.49, 2.49, 2.5, 2.62, 2.79, 2.91, 2.93, 2.99]}, "guest's Bader charge, e": 1.57, "guest's Bader volume, Å³": 2.9, "guest's moment, μB": 0.0, "relaxation volume, Å³": -11.0, "atoms around the guest (x y z from it, Å)": "Au -1.87 0.08 -1.42; Au 1.78 -1.72 -0.23; Au 1.72 0.33 1.77; Au -0.25 -1.76 1.76; Au -2.13 0.23 1.50; Au 1.69 0.32 -2.19; Au 1.71 2.35 -0.23; Au -0.20 -1.83 -2.28; Au -0.29 2.37 1.80; Au -0.33 2.36 -2.24; Au -2.37 2.52 -0.20"}, "path": {"about": "Energies here are r²SCAN's with the quicker settings, over form A, which is the lowest with the final ones. These hops can be repeated without end, and each round advances the guest by 1.46 Å along [0 1 1] on average.", "forms": {"A": {"energy, eV": 0.0, "form": "The guest lies off the sites, 1.45 Å from the nearest. Empty sites: Au (1.5 Å from the guest), Au (1.5 Å from the guest)."}, "B": {"energy, eV": -0.01, "form": "The guest lies off the sites, 1.54 Å from the nearest. Empty sites: Au (1.5 Å from the guest), Au (1.5 Å from the guest)."}}, "hops": [{"from": "B", "to": "A", "in which": "the guest moves 0.51 Å", "top, eV": 0.0}, {"from": "A", "to": "A", "in which": "an atom of Au moves 2.58 Å and the guest moves 1.46 Å", "top, eV": 0.12}, {"from": "A", "to": "B", "in which": "the guest moves 0.51 Å", "top, eV": 0.0}]}, "run_times": ["r²SCAN relaxation of the perfect supercell, in our DFT code (108 atoms): 112 s on 16 vCPUs (AMD EPYC).", "r²SCAN single points at the full cutoff, on the fine mesh with a search for lower electronic states, and on the coarse mesh, in our DFT code, 9 runs (107 to 108 atoms): 39 to 53 s each on one H100.", "single points in PBEsol, RPBE, optB86b-vdW, in our DFT code, 4 runs (107 to 108 atoms): 10 to 34 s each on one H100.", "relaxations of a reference crystal or molecule in each functional, in our DFT code, 4 runs (1 to 2 atoms): 8 to 18 s each on 8 vCPUs (AMD EPYC, Intel Xeon).", "a search for forms and paths with the learned potential PET-MAD-S 1.6, which only proposes structures (107 atoms): 1,088 s on 8 vCPUs (AMD EPYC).", "a stretch of the search for the lowest path, which is many r²SCAN relaxations and elastic bands, in our DFT code (107 atoms): 663 s on one H100.", "a search for single sites' forms with the learned potential PET-MAD-S 1.6, which only proposes structures, 2 runs (107 to 108 atoms): 205 to 238 s each on 4 vCPUs (Intel Xeon).", "r²SCAN relaxations of one site, in our DFT code, 2 runs (107 to 108 atoms): 84 to 561 s each on 8 vCPUs (AMD EPYC, AMD EPYC 9755)."]}